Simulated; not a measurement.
{"formula": "Y2Zr2S7", "space_group": "Imm2", "property": "Bader charges", "method": {"name": "r²SCAN, with Bader's analysis of the density", "program": "our DFT code", "known_error": "In our tests on over 100 crystals, our DFT code's and VASP's mean charges of an element differed by 0.01 e in the median, and by about 0.3 e at most, in perchlorates, where our DFT code's match a calculation with all the electrons."}, "notes": ["Sites are numbered by element in the order of the structure's list, and are given only where an element's atoms differ by 0.05 e or more.", "A Bader charge is not an oxidation state: in a salt it's usually smaller, and in an alloy it also counts how the atoms share the space.", "Our own script averages the atoms' charges, and gives any maximum of the density on a bond between two like atoms of a non-metal or metalloid to those atoms."], "caution": "The crystal's structure or ground state is in some doubt; see the notes after the results.", "structure": {"cell": {"a": 3.802, "b": 13.736, "c": 8.365}, "sites": [["Y", "4d", 0, 0.2325, 0], ["Zr", "2a", 0, 0, 0.2576], ["Zr", "2b", 0, 0.5, 0.204], ["S", "2a", 0, 0, 0.926], ["S", "4d", 0, 0.1035, 0.5236], ["S", "4d", 0, 0.319, 0.2962], ["S", "4d", 0, 0.3725, 0.7082]], "relaxed_in": "r²SCAN", "starting_structure": "a calculated one from the Alexandria database"}, "values": {"mean_charges_e": {"Y": 2.02, "Zr": 2.17, "S": -1.2}, "charges_of_unlike_sites_e": {"S1": -1.16, "S2": -1.17, "S3": -1.22, "S4": -1.23}, "mean_basin_volumes_Å3": {"Y": 14.0, "Zr": 12.7, "S": 23.6}}, "ground_state": {"method": "r²SCAN", "program": "our DFT code", "energy_above_hull_meV_per_atom": 85, "magnetic_order": "none"}, "notes_on_the_results": {"notes": ["The remaining notes are on the crystal's structure and ground state.", "In r²SCAN, a gap as narrow as this crystal's is often half the real one, or less."]}, "run_times": {"this_property": ["Our DFT code, r²SCAN single point with Bader charges (11 atoms, 216 k-points): 25 s on 4 vCPUs (AMD EPYC)."]}}